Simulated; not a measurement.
{"formula": "Ba2GeSi2", "space_group": "C2/m", "property": "band gap", "method": {"name": "HSE06, without phonons or spin–orbit coupling", "program": "dft", "known_error": "In our tests HSE06 closed several narrow gaps, of up to 0.3 eV, and an optical one of 0.75 eV. A zero can also be false where the real crystal has a lower symmetry."}, "values": {"band_gap_eV": 0.0}, "structure": {"cell": {"a": 12.302, "b": 4.76, "c": 10.828, "beta": 113.54}, "sites": [["Ba", "4i", 0.1149, 0, 0.4139], ["Ba", "4i", 0.2803, 0, 0.8506], ["Ge", "4i", 0.4507, 0, 0.1837], ["Si", "4i", 0.0299, 0, 0.91], ["Si", "4i", 0.4089, 0, 0.3874]], "relaxed_in": "r²SCAN", "starting_structure": "a calculated one from the Alexandria database"}, "ground_state": {"method": "r²SCAN", "program": "dft", "energy_above_hull_meV_per_atom": 103, "band_gap_eV": 0.0, "magnetic_order": "none"}, "run_times": {"this_property": ["HSE06 single point with band energies (10 atoms, 64 k-points, bands at 9 k-points): 18 s on 16 vCPUs (AMD EPYC)."]}}